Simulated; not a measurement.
{"formula": "BaHfBi2", "space_group": "R-3m", "property": "Bader charges", "method": {"name": "r²SCAN+rVV10, with Bader's analysis of the density", "program": "our DFT code", "known_error": "In our tests on over 100 crystals, our DFT code's and VASP's mean charges of an element differed by 0.01 e in the median, and by about 0.3 e at most, in perchlorates, where our DFT code's match a calculation with all the electrons."}, "notes": ["A Bader charge is not an oxidation state: in a salt it's usually smaller, and in an alloy it also counts how the atoms share the space.", "Our own script averages the atoms' charges, and gives any maximum of the density on a bond between two like atoms of a non-metal or metalloid to those atoms.", "Electrons between the atoms, as in an electride, count as an atom's unless the density has a maximum there.", "The values leave out spin–orbit coupling."], "values": {"mean_charges_e": {"Ba": 1.22, "Hf": 1.55, "Bi": -1.38}, "mean_basin_volumes_Å3": {"Ba": 29.5, "Hf": 18.1, "Bi": 43.5}}, "structure": {"cell": {"a": 4.428, "c": 23.781}, "sites": [["Ba", "3a", 0, 0, 0], ["Hf", "3b", 0, 0, 0.5], ["Bi", "6c", 0, 0, 0.2342]], "relaxed_in": "r²SCAN+rVV10", "starting_structure": "a calculated one from the Alexandria database"}, "ground_state": {"method": "r²SCAN+rVV10", "program": "our DFT code", "energy_above_hull_meV_per_atom": 13, "magnetic_order": "none"}, "notes_on_the_results": {"notes": ["The remaining notes are on the crystal's structure and ground state.", "Spin–orbit coupling takes the ground state's density of states at the Fermi level from 0.18 to 0.23 per eV per atom."]}, "run_times": {"this_property": ["Our DFT code, r²SCAN+rVV10 single point with Bader charges (4 atoms, 1,728 k-points): 39 s on 4 vCPUs (Intel Xeon)."]}}